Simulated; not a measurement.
{"formula": "CaCu6O8", "space_group": "Fm-3m", "property": "plasma frequency and Fermi velocity", "method": {"name": "r²SCAN", "program": "The DFT code and BoltzTraP2 26.3.1", "known_error": "In our tests on 28 metals, its plasma frequencies missed the measured ones by 13% in the median and were mostly too high, most of all in the magnets Fe and FeSn, at 1.7 and 2.6 times the measured."}, "notes": ["BoltzTraP2 interpolated the bands from 428 irreducible k-points. The sums over the Fermi surface are at 300 K, without spin–orbit coupling, averaged over magnetic domains. The plasma frequency is Drude's, unscreened. All electrons are taken to have one mean free path λ, which isn't calculated. Correlations that make electrons heavier are left out.", "These are the figures of the magnetic order that is given, and can change much with that order.", "The remaining notes are on the crystal's structure and ground state.", "Without a U, r²SCAN can turn an insulating oxide or halide with moments into a metal.", "r²SCAN can give a metal moments that are too large, or that the real one lacks, and can choose the wrong order."], "caution": "The crystal's structure or ground state is in some doubt; see the notes after the results.", "structure": {"cell": {"a": 9.156}, "sites": [["Ca", "4a", 0, 0, 0], ["Cu", "24d", 0, 0.25, 0.25], ["O", "32f", 0.1458, 0.1458, 0.1458]], "relaxed_in": "r²SCAN", "starting_structure": "a calculated one from the Materials Project"}, "values": {"plasma_frequency_eV": 1.47, "rms_fermi_velocity_1e5_m_per_s": 2.64, "resistivity_times_mean_free_path_1e-16_ohm_m2": 66.8, "spin_polarisation_of_current_percent": 95}, "ground_state": {"method": "r²SCAN", "program": "dft", "energy_above_hull_meV_per_atom": 78, "magnetic_order": "ferrimagnetic", "kind_of_order_is_decided_in_this_method": false}, "notes_on_the_results": {"notes": ["The mean plasma frequency is 1.45 eV for the majority spin and 0.24 eV for the minority spin, which add in squares. In these sums the two spins have 0.11 and 0.04 states per eV and atom, with root-mean-square velocities of 3.00 and 0.85 × 10⁵ m/s. With one relaxation time, the current's spin polarisation is 95%, in favour of the majority spin.", "The remaining notes are on the crystal's structure and ground state.", "The magnetic order is undecided, since the lowest states are too close to rank with confidence.", "In its magnetic order, a distortion strains the crystal by up to 0.5% and shifts atoms by up to 0.03 Å, which is averaged out in the structure that is given."]}, "run_times": {"this_property": ["r²SCAN single point with band energies, 5 runs (15 atoms, 8×8×8 k-mesh, spin-polarised): from 30 s (bands at 64 k-points) to 58 s (bands at 320 k-points) on 16 vCPUs (AMD EPYC), summing to 3.8 min.", "BoltzTraP2, band interpolation and Boltzmann transport, 3 runs (15 atoms, 8 bands): from 3 s (64 irreducible k-points) to 4 s (428 irreducible k-points) on 4 vCPUs (Intel Xeon), summing to 10 s.", "Together these used 61 vCPU-minutes."]}}